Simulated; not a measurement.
{"step": "cyclo[C(CCH3)CHCHCHCH]* → cyclo[C(CCH3)CCHCHCH]* + H*", "face": "NiAl(110)", "about": "Part of a network of reactions for the thermal atomic layer deposition of NiAl on itself. The slab was cut from the crystal at rev-vdW-DF2's lattice (a = 2.881 Å), and is 6.2 Å thick, with its lowest 50% of atoms held and Al and Ni outermost. In rev-vdW-DF2 it had the lowest surface energy of 8 endings of 5 low-index faces that aren't polar, each in its smallest cell, at chemical potentials midway between those of the film's equilibria with its two neighbouring solids. In rev-vdW-DF2's tests of this slab with Cl, CO and an adatom, a finer k-mesh than the energies' moved an energy of adsorption by up to 0.02 eV (1.2%), a wider cell (where the site was the same) by 0.01 eV (1.1%), and more held layers by 0.04 eV (2.9%), where the percentages are of those energies' mean size.", "method": "Plane-wave PAW DFT in our DFT code. rev-vdW-DF2 made the structures and vibrations, from starts that learned potentials proposed, and r²SCAN+rVV10, optB88-vdW and RPBE are single points on those structures. optB88-vdW is close kin to rev-vdW-DF2, so their agreement shows little, and RPBE has no dispersion, so it binds large fragments too weakly. A star marks what is adsorbed. Each fragment is alone in its cell on a clean face, where a film that grows is crowded and rough. Energies are electronic, with no zero-point energy unless they say so. The slab is Al32Ni32, with its lowest 32 atoms held, in a cell of 0.94 nm² by 25 Å, with a dipole correction. Its k-mesh is 2×2 shifted for structures and 3×3 for energies, which are extrapolated from a Gaussian smearing of 0.2 eV. Each energy had a search for lower electronic states. rev-vdW-DF2's also tested for a magnet, and the other methods have spin only where it found one. Wavenumbers are with the slab held still, so by the reduced mass the stretch of a bond to one of its atoms is too low, by up to about half where that atom is much the lighter. Reactants and products are each at their lowest found, and apart, from runs that aren't among those timed here. Atoms count as bonded within 1.22 times the sum of their covalent radii plus 0.1 Å, and hollows of different stacking aren't told apart.", "search": "The learned potential PET-MAD began 18 scans and 40 guesses with the bonds half made, and refined the lowest, which it also tried at 24 other places. Another learned potential climbed from 32 copies of the lowest tops. DFT tried 2 of the lowest paths, and a lower one may exist. Moves between sites and conformers are taken to be faster than the step. One calculator jumped between all these structures, which is the likely cause of any warning on its trajectory's energy.", "known_errors": ["Against 15 barriers of small molecules on Ru, Rh, Ir and NiAl, derived from measurements (three are those of functionals that match molecular beams, one of them RPBE), the mean absolute error was 0.41 eV (46% of the mean size) in rev-vdW-DF2, 0.50 (55%) in r²SCAN+rVV10, 0.35 (39%) in optB88-vdW and 0.16 (18%) in RPBE. On average rev-vdW-DF2 put the 7 from the gas 0.56 eV (77%) too low, the 5 splittings on the surface 0.29 eV (31%) too low and the 3 recombinations 0.28 eV (22%) too high. In rev-vdW-DF2, 29 differences between them of over 0.2 eV (0.87 on average) were 58% off, and 86% had the right sign. So rev-vdW-DF2 missed our pass mark (0.2 eV and 25%, with differences under 50% off and 85% right in sign). RPBE met it. Trends between faces are barely tested. No measured case had a halogen, a precursor or a large ligand, or was on Mo or a silicide.", "A random 162 steps were searched again on PET-MAD alone, about three times as hard and from another seed. In rev-vdW-DF2 its top was over 0.1 eV lower (about 14% of a typical barrier) in 24, and that much higher in 11. Only 10 of the lower ones were converged saddles that lead to the products, and those were at most 0.5 eV lower.", "As a test of the program alone, VASP made r²SCAN+rVV10 single points on the same structures for 1099 steps of smaller fragments without spin. Its barriers differed from our DFT code's by a mean 0.004 eV (0.6% of their mean size), and by at most 0.03."], "outcome": "The top is a saddle that was converged on DFT's forces, with a negative curvature along its mode. DFT relaxations from its two sides gave the structures before and after it. Those could stop at 0.05 eV/Å, so either may be a shelf and no true minimum.", "top_above_the_reactants_eV": {"rev-vdW-DF2": 0.54, "r²SCAN+rVV10": 0.52, "optB88-vdW": 0.57, "RPBE": 0.57, "range": "0.05 eV, 9% of their mean size (0.05 eV without RPBE)"}, "reaction_energy_eV": {"rev-vdW-DF2": -0.01, "r²SCAN+rVV10": -0.1, "optB88-vdW": 0.01, "RPBE": 0.15, "range": "0.25 eV, of values near zero (0.11 eV without RPBE)", "signs": "differ, but only by RPBE's"}, "rates": {"about": "By transition-state theory, at kT/h over the highest in free energy of the top and the two sides, with no tunnelling, diffusion or count of equivalent paths. Where two fragments meet, a constant is per site, and is to be multiplied by both coverages. The adsorbate's atoms vibrate harmonically on a rigid slab, with imaginary modes and those under 50 cm⁻¹ raised to that, which understates the entropy of what is loosely bound.", "°C": [200, 300, 400], "forward": {"rev-vdW-DF2_zero_point_change_to_the_top_eV": -0.12, "rev-vdW-DF2_prefactor_over_the_top_at_300_°C_per_s": "6.1e+12", "log10_rate_constant_per_s": {"rev-vdW-DF2": [8.2, 9.1, 9.7], "r²SCAN+rVV10": [8.5, 9.3, 9.9], "optB88-vdW": [7.9, 8.8, 9.5], "RPBE": [7.9, 8.8, 9.5], "range": [0.6, 0.5, 0.4], "range_without_RPBE": [0.6, 0.5, 0.4]}}, "backward": {"rev-vdW-DF2_zero_point_change_to_the_top_eV": 0.0, "rev-vdW-DF2_prefactor_over_the_top_at_300_°C_per_s": "9.9e+12", "log10_rate_constant_per_s": {"rev-vdW-DF2": [7.1, 8.2, 8.9], "r²SCAN+rVV10": [6.3, 7.5, 8.4], "optB88-vdW": [6.9, 8.0, 8.8], "RPBE": [8.5, 9.3, 9.9], "range": [2.2, 1.8, 1.5], "range_without_RPBE": [0.8, 0.7, 0.5]}}}, "in_rev-vdW-DF2": {"apart": {"cyclo[C(CCH3)CHCHCHCH]*": "C to 1 Al and 1 Ni (×2); C to 1 Ni; C to 1 Al", "cyclo[C(CCH3)CCHCHCH]*": "C to 1 Al and 1 Ni (×2); C to 1 Ni (×2)", "H*": "H to 1 Al and 2 Ni"}, "along_the_path": {"before": {"eV_against_the_top_on_the_structures_mesh": -0.55, "parting_C13–H14_Å": 1.13, "bonded": "C to 1 Al and 1 Ni (×2); C to 1 Ni; C to 1 Al"}, "top": {"eV_against_the_top_on_the_structures_mesh": 0.0, "parting_C13–H14_Å": 1.73, "bonded": "C to 1 Al and 1 Ni (×2); C to 1 Ni; C to 1 Al; H to 1 Ni"}, "after": {"eV_against_the_top_on_the_structures_mesh": -0.46, "parting_C13–H14_Å": 2.81, "bonded": "C to 1 Al and 1 Ni (×2); C to 1 Ni; C to 1 Al; H to 1 Al and 2 Ni"}}, "at_the_top": {"bonds_to_the_slab_Å": {"C5–Al(s)": [2.01], "C5–Ni(s)": [2.11], "C6–Ni(s)": [2.19], "C11–Al(s)": [2.45], "C13–Ni(s)": [1.98], "C13–Al(s)": [2.11], "H14–Ni(s)": [1.49]}, "own_bonds_Å": {"C1–C5": 1.52, "C5–C6": 1.42, "C6–C7": 1.45, "C7–C9": 1.38, "C9–C11": 1.43, "C6–C13": 1.48, "C11–C13": 1.42}, "bader_charge_e": -1.63, "bader_charges_e": {"C1": -0.01, "C5": -0.76, "C6": -0.09, "C7": -0.05, "C9": -0.03, "C11": -0.16, "C13": -0.57}, "work_function_eV": {"clean": 4.89, "with_it": 4.28}, "d_band_centre_of_the_bonded_atoms_when_clean_eV": -1.53, "largest_move_of_a_slab_atom_Å": 0.28, "wavenumbers_cm-1": "789i 84 113 133 183 202 216 251 289 310 402 413 489 585 631 685 725 763 811 886 902 969 1013 1038 1049 1076 1129 1222 1289 1326 1344 1402 1423 1428 1465 1868 2896 2951 2962 3089 3116 3135", "structure_Å": "C1 0.00 0.00 2.59; H2 -0.62 0.83 2.21; H3 -0.51 -0.39 3.49; H4 0.97 0.42 2.91; C5 0.14 -1.14 1.59; C6 1.01 -2.19 1.98; C7 1.96 -2.21 3.07; H8 2.29 -1.34 3.63; C9 2.37 -3.51 3.28; H10 3.10 -3.85 4.02; C11 1.71 -4.36 2.34; H12 1.80 -5.45 2.32; C13 0.87 -3.59 1.50; H14 -0.83 -3.89 1.37; Al(s) -1.18 -1.50 0.11; Ni(s) 1.50 -1.39 0.01; Al(s) 2.30 -3.96 -0.01; Ni(s) -0.31 -4.09 -0.02"}}, "run_times": ["a search for a fragment's poses with the learned potential PET-MAD (78 atoms): 677 s on 16 vCPUs (AMD EPYC).", "a search for a step's saddles with the learned potential PET-MAD (78 atoms): 482 s on 16 vCPUs (AMD EPYC).", "rev-vdW-DF2 search for a saddle and its ends in our DFT code, with the learned potential PET-MAD choosing the steps (78 atoms): 298 s on 16 vCPUs (AMD EPYC).", "rev-vdW-DF2 relaxation of a slab in our DFT code (64 atoms): 23 s on 16 vCPUs (AMD EPYC).", "rev-vdW-DF2 single point on a slab in our DFT code, with a search for lower electronic states, 3 runs (64 to 78 atoms): 12 to 173 s each on 16 vCPUs (AMD EPYC).", "r²SCAN+rVV10 single point on a slab in our DFT code, with a search for lower electronic states, 2 runs (64 to 78 atoms): 68 to 139 s each on 16 vCPUs (AMD EPYC).", "optB88-vdW single point on a slab in our DFT code, with a search for lower electronic states, 2 runs (64 to 78 atoms): 25 to 27 s each on 16 vCPUs (AMD EPYC).", "RPBE single point on a slab in our DFT code, with a search for lower electronic states, 2 runs (64 to 78 atoms): 17 to 29 s each on 16 vCPUs (AMD EPYC).", "searches for saddles and their ends with a learned potential, and not DFT (78 atoms): 15 s on one shared H100.", "rev-vdW-DF2 force constants of an adsorbate by finite differences in our DFT code, 3 runs (78 atoms): 279 to 366 s each on 16 vCPUs (AMD EPYC)."]}